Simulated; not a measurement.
{"formula": "MnTaNbO6", "space_group": "P4_2nm", "property": "band gap and magnetic moments under pressure", "method": {"name": "r²SCAN+U (U = 1.7 eV on Mn), from cells of slightly less and more volume with the shape and atoms relaxed, at 0 K", "program": "dft", "known_error": "In our tests of r²SCAN on nine mostly stiff crystals without moments, the gap's dE/d ln V was on average 1.0 eV from the measured one and its dE/dP 7 meV per GPa, though a soft crystal's error per GPa can be many times that, and those tests say nothing of a magnet's slopes."}, "notes": ["The slopes leave out spin–orbit coupling, which can change them.", "The remaining notes are on the crystal's structure and ground state.", "In our tests on oxides of divalent Mn or Ni, the gap in r²SCAN with a U was mostly too narrow, by up to 1.8 eV.", "r²SCAN+U can choose the wrong magnetic order, or give one to a crystal that really has none."], "caution": "Some of these results are doubtful; see the notes after them.", "values": {"gap_slope_with_pressure_meV_per_GPa": -27.8, "gap_slope_with_log_volume_eV": 5.22, "least_direct_gap_slope_with_log_volume_eV": 5.22, "log_moment_slope_with_log_volume": 0.14, "hydrostatic_bulk_modulus_GPa": 188}, "structure": {"cell": {"a": 4.778, "c": 9.315}, "sites": [["Mn", "2a", 0, 0, 0], ["Ta", "2a", 0, 0, 0.3328], ["Nb", "2a", 0, 0, 0.6676], ["O", "4c", 0.1854, 0.1854, 0.4995], ["O", "4c", 0.2066, 0.2066, 0.1813], ["O", "4c", 0.207, 0.207, 0.8187]], "relaxed_in": "r²SCAN+U (U = 1.7 eV on Mn)", "starting_structure": "a calculated one from the Alexandria database"}, "ground_state": {"method": "r²SCAN+U", "program": "dft", "energy_above_hull_meV_per_atom": 25, "band_gap_eV": 1.9, "band_gap_with_spin_orbit_eV": 1.89, "magnetic_order": "antiferromagnetic"}, "notes_on_the_results": {"notes": ["With 2% less and more volume (steps of 0.02 in ln V), and the shape and atoms relaxed, in the same magnetic order, the pressure changes by +3.93 and −3.60 GPa, which is a bulk modulus of 188 GPa. Each 1% of volume changes a by 0.39% and c by 0.21%.", "The r²SCAN+U gap changes by −107 meV when squeezed and by +102 meV when stretched, so dE/d ln V is 5.22 eV and dE/dP is −27.8 meV per GPa.", "The gap stays direct, so the least direct gap has nearly the same slope.", "The integral of the spin density's size, which is 0.54 μB per atom, changes by −0.29% when squeezed and by +0.26% when stretched, so d ln m/d ln V is 0.14.", "Its elastic constants didn't settle whether the structure is mechanically stable, and these results are for it with its symmetry kept.", "The remaining notes are on the crystal's structure and ground state.", "Another structure of this formula, one from the Materials Project in space group P2_12_12, lies 25 meV per atom below the crystal."]}, "run_times": {"this_property": ["r²SCAN+U relaxation in a fixed cell, 7 runs (36 atoms, 90 k-points, spin-polarised): from 87 s (4 steps) to 4.4 min (8 steps) on 16 vCPUs (Intel Xeon), summing to 17 min.", "r²SCAN+U single point with band energies, 3 runs (36 atoms, 90 k-points, spin-polarised): from 1.8 min to 3.9 min (both of those: bands at 69 k-points) on 16 vCPUs (Intel Xeon), summing to 8.2 min.", "Together these used 6.6 vCPU-hours."]}}